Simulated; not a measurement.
{"material": "amorphous SiO₂/largely crystalline HfO₂ with an oxide layer of 50% Ce and 50% Dy", "family": "dipole layers between amorphous silica and largely crystalline hafnia", "design": {"dopant": "Ce", "codopant": "Dy", "share": 50}, "added_cations_1e14_per_cm2": {"Ce": 3.63, "Dy": 3.63}, "method": "Learned potentials made this structure. NEP89 quenched the two films, and PET-MAD relaxed them, and then, with every mass set to 25 u, melted the middle of the stack at 5000 K, held it at 3200 K for 4.5 ps, cooled it to 1400 K in 9 ps and then to 100 K, and relaxed it. r²SCAN in our DFT code at 500 eV (PAW, Γ point, dipole correction) then relaxed it for up to 12 steps, towards 0.12 eV/Å. Atoms tagged 0 stayed where the potentials put them, and those tagged 2 moved as one body. The undoped stacks' and crystalline oxides' values were calculated beforehand in our DFT code, with the same PAW files. A threshold shift is the vacuum step of a blank, which is the same stack with a layer of HfO₂, less this stack's. The learned potential is poor for open 4f shells, so it melted Y in place of Dy, and only the DFT relaxation tells the two apart. There Dy is trivalent, with its 4f electrons held in the core, so their levels are left out of the gap.", "check_against_measurements": "This method missed its check: for six elements, differences between mean shifts were 0.32 V off, where 0.25 was allowed and predicting no change gives 0.44. That supports a large change's direction, and not its size. The other quantities are unchecked. No measured shift was compared for Ce. Measured with Dy alone, in other stacks: about −0.25 V from a 1 nm cap, of which an unknown share reached the interface (Van Elshocht et al., Journal of Vacuum Science and Technology B 27, 209, 2009).", "limits": "There is no silicon channel, gate metal or fixed charge, and the layer was put at the interface by hand. The potentials have no explicit long-range electrostatics. PET-MAD's energies favour large dipoles more than r²SCAN's do, so it probably exaggerates differences between layers. The slab's free faces can set its gap. The melt's height is fixed by an assumed volume for each oxide, which the added thickness mostly repeats.", "note": "This is one small glass. Its step scatters from glass to glass by 0.6 to 1.2 V, depending on the layer, so only the mean of many is a prediction. A state's shares are as our DFT code divides it among the atoms, and another division would give other shares.", "caution": "Some of these results are doubtful; see the notes after them.", "zero_of_the_shifts": "The blank only adds HfO₂ to HfO₂, which should shift nothing, yet its vacuum step lies 0.26 ± 0.05 V from that of the stack with no layer, for an unknown cause. So the zero of these shifts is unsure by about that much, and those from the blank were mostly more negative than the measured ones.", "threshold_shift_of_all_cells_V": {"mean": -0.493, "standard_error": 0.064, "cells": 121, "mean_from_the_stack_with_no_layer": -0.224}, "r2SCAN": {"vacuum_step_hafnia_less_silica_eV": -0.752, "slab_gap_eV": 1.182, "highest_filled_state_shares": {"Si": 0.0, "O": 0.96, "Hf": 0.04, "Ce": 0.0, "Dy": 0.0}, "lowest_empty_state_shares": {"Si": 0.0, "O": 0.03, "Hf": 0.0, "Ce": 0.97, "Dy": 0.0}, "threshold_shift_V": -1.1, "largest_force_left_eV_per_angstrom": 0.078, "dopants": {"Ce": {"effective_coordination_number": 4.37, "oxygen_bond_angstrom": 2.204, "share_of_its_oxygens_on_Si": 0.45, "share_of_its_oxygens_on_Hf": 0.55}, "Dy": {"effective_coordination_number": 5.54, "oxygen_bond_angstrom": 2.269, "share_of_its_oxygens_on_Si": 0.31, "share_of_its_oxygens_on_Hf": 0.69}}, "Si_O_Si_bridges": 42, "oxygens_on_one_Si": 12, "O_O_bonds": 0}, "structure_from_the_learned_potentials": {"cell_angstrom": [10.5, 10.5, 29.0], "elements": "Si Si Si O O O O O Si O O O O O O O O O Si O Si O O O Si O O O O O Si O Si O O Si Si O Si Si Si O O O Si O O O Si O O Si O Si Si O O O O O O O O Si O O O Si Si O Si Si Hf O O Hf Hf O Hf O O O O O O Hf O Hf O Hf Hf O O Hf Hf O O O O Hf O O Hf O O O O Hf Hf Hf O Hf O O O O O Hf O O O O O Hf O Hf Hf O Hf O O O Hf O Hf O O O O O Hf O O O O O Ce Ce O O O O Dy Dy Dy Ce O O O O Ce O O Dy O O", "tags": "1010001100100101101101001010101101011000111101100110110100011001010110001221222122211212222212121222111211211122111121211121212211112222212111211111111111111111111111", "positions_angstrom": [[4.789, 8.231, 11.195], [5.356, 6.507, 5.698], [5.535, 1.679, 9.09], [4.18, 5.397, 5.538], [1.628, 4.806, 5.466], [1.114, 8.47, 7.633], [4.696, 2.531, 10.175], [4.918, 4.179, 12.258], [8.049, 5.33, 5.91], [6.78, 2.412, 8.363], [0.255, 3.015, 15.052], [6.089, 2.103, 5.846], [2.906, 4.525, 7.762], [7.819, 1.945, 14.864], [0.042, 10.028, 5.834], [0.079, 3.709, 11.438], [3.012, 1.959, 20.196], [6.75, 5.894, 5.105], [2.799, 5.588, 8.983], [3.156, 10.303, 16.821], [1.043, 8.726, 6.04], [5.412, 7.947, 9.688], [2.514, 9.02, 5.481], [9.442, 9.755, 8.166], [0.692, 0.961, 9.305], [4.476, 9.098, 7.385], [4.437, 6.842, 12.005], [7.927, 3.803, 6.419], [8.253, 2.32, 11.757], [8.487, 1.21, 6.616], [0.039, 5.153, 10.654], [2.017, 1.447, 9.976], [0.017, 8.71, 8.79], [8.292, 7.748, 12.22], [3.513, 2.834, 5.825], [9.857, 2.21, 11.476], [7.123, 1.114, 11.591], [0.571, 7.324, 5.38], [4.574, 1.642, 6.198], [4.758, 7.742, 8.219], [4.644, 2.621, 11.8], [9.849, 1.517, 10.032], [6.438, 0.714, 10.135], [3.254, 2.078, 12.407], [0.358, 5.767, 5.819], [9.287, 5.011, 9.585], [0.721, 9.778, 9.837], [5.62, 6.753, 7.281], [9.351, 6.058, 8.345], [1.365, 5.56, 9.793], [2.489, 5.178, 12.523], [4.083, 9.208, 5.804], [3.839, 5.159, 10.135], [9.131, 6.568, 12.975], [9.804, 0.37, 7.038], [9.698, 7.413, 9.195], [4.896, 7.964, 5.079], [0.142, 5.61, 7.44], [4.504, 1.344, 7.803], [7.862, 10.367, 12.294], [9.92, 7.173, 14.272], [0.369, 1.413, 7.742], [4.37, 0.25, 5.38], [3.886, 5.358, 11.741], [9.456, 5.36, 5.084], [10.298, 6.199, 11.863], [3.315, 7.041, 8.385], [4.927, 6.154, 16.794], [7.352, 8.91, 12.828], [8.207, 6.273, 7.231], [3.06, 4.377, 6.138], [7.349, 2.369, 6.827], [4.653, 7.746, 19.769], [9.857, 5.245, 23.864], [6.36, 8.052, 23.92], [9.263, 2.078, 16.253], [1.11, 9.203, 23.489], [9.859, 10.495, 23.866], [8.107, 3.952, 23.494], [3.515, 2.536, 17.782], [1.109, 7.733, 22.098], [1.107, 5.209, 21.906], [2.857, 5.245, 23.86], [3.431, 9.311, 19.788], [8.085, 1.976, 18.07], [2.859, 1.369, 22.39], [3.921, 5.113, 17.606], [8.11, 9.202, 23.493], [6.355, 2.802, 23.921], [6.358, 1.366, 22.395], [1.108, 3.953, 23.488], [8.106, 2.481, 22.107], [6.363, 6.677, 20.299], [2.859, 6.619, 22.39], [7.774, 3.009, 19.857], [4.617, 10.458, 21.908], [1.088, 8.406, 15.909], [2.859, 8.055, 23.916], [4.614, 5.209, 21.908], [4.609, 3.953, 23.491], [0.355, 1.492, 12.532], [3.055, 6.443, 20.204], [8.008, 7.751, 19.672], [8.109, 7.732, 22.104], [7.486, 9.777, 16.865], [8.432, 7.391, 17.711], [8.108, 5.206, 21.91], [1.035, 6.126, 19.393], [1.639, 10.365, 15.515], [3.484, 0.453, 18.765], [4.611, 7.733, 22.102], [9.856, 1.367, 22.393], [5.345, 0.543, 17.747], [9.71, 1.976, 20.325], [6.365, 9.044, 19.59], [1.836, 4.168, 19.214], [8.108, 10.457, 21.911], [4.379, 1.683, 16.038], [6.358, 5.243, 23.867], [8.942, 9.548, 19.351], [1.852, 5.189, 15.04], [9.887, 6.991, 20.29], [1.107, 10.458, 21.906], [8.569, 5.419, 17.373], [9.862, 8.054, 23.916], [7.227, 0.159, 18.716], [4.612, 9.203, 23.491], [1.106, 2.482, 22.099], [0.962, 2.302, 19.514], [2.546, 1.827, 15.206], [6.632, 1.351, 20.257], [8.46, 4.736, 19.136], [6.36, 6.616, 22.394], [4.609, 2.483, 22.101], [9.858, 6.618, 22.392], [6.359, 10.493, 23.869], [2.86, 10.495, 23.859], [5.1, 0.189, 14.902], [2.856, 2.805, 23.914], [5.154, 3.27, 15.237], [4.006, 3.865, 19.28], [2.079, 9.544, 13.776], [9.859, 2.804, 23.918], [4.236, 6.944, 15.513], [1.398, 0.467, 18.828], [5.898, 1.8, 12.442], [1.581, 3.302, 13.542], [5.611, 9.129, 16.005], [5.891, 3.739, 19.522], [1.356, 7.829, 18.648], [3.532, 9.176, 11.067], [6.454, 5.616, 16.529], [0.601, 9.271, 19.908], [1.66, 4.018, 16.841], [2.202, 0.144, 11.747], [7.028, 3.784, 14.394], [8.609, 4.032, 16.004], [0.158, 5.535, 17.606], [5.048, 7.472, 17.82], [8.19, 5.309, 13.337], [1.962, 7.153, 14.449], [10.171, 0.23, 15.862], [7.396, 8.744, 14.446], [9.222, 8.675, 15.907], [0.251, 2.597, 17.686], [5.871, 8.862, 12.208]]}, "structure_after_r2SCAN": {"cell_angstrom": [10.5, 10.5, 29.0], "elements": "Si Si Si O O O O O Si O O O O O O O O O Si O Si O O O Si O O O O O Si O Si O O Si Si O Si Si Si O O O Si O O O Si O O Si O Si Si O O O O O O O O Si O O O Si Si O Si Si Hf O O Hf Hf O Hf O O O O O O Hf O Hf O Hf Hf O O Hf Hf O O O O Hf O O Hf O O O O Hf Hf Hf O Hf O O O O O Hf O O O O O Hf O Hf Hf O Hf O O O Hf O Hf O O O O O Hf O O O O O Ce Ce O O O O Dy Dy Dy Ce O O O O Ce O O Dy O O", "tags": "1010001100100101101101001010101101011000111101100110110100011001010110001221222122211212222212121222111211211122111121211121212211112222212111211111111111111111111111", "positions_angstrom": [[4.789, 8.221, 11.161], [5.356, 6.507, 5.698], [5.53, 1.678, 9.074], [4.18, 5.397, 5.538], [1.628, 4.806, 5.466], [1.114, 8.47, 7.633], [4.684, 2.536, 10.147], [4.9, 4.166, 12.231], [8.049, 5.33, 5.91], [6.78, 2.412, 8.363], [0.091, 3.06, 14.892], [6.089, 2.103, 5.846], [2.906, 4.525, 7.762], [7.669, 1.942, 14.683], [0.042, 10.028, 5.834], [0.06, 3.688, 11.381], [2.841, 2.014, 20.001], [6.75, 5.894, 5.105], [2.804, 5.589, 8.97], [3.011, 10.357, 16.68], [1.043, 8.726, 6.04], [5.436, 7.943, 9.671], [2.514, 9.02, 5.481], [9.442, 9.755, 8.166], [0.686, 0.963, 9.292], [4.476, 9.098, 7.385], [4.476, 6.828, 11.972], [7.927, 3.803, 6.419], [8.219, 2.345, 11.691], [8.487, 1.21, 6.616], [0.042, 5.145, 10.626], [2.0, 1.478, 9.956], [0.017, 8.71, 8.79], [8.305, 7.79, 12.119], [3.513, 2.834, 5.825], [9.822, 2.195, 11.43], [7.104, 1.128, 11.551], [0.571, 7.324, 5.38], [4.574, 1.642, 6.198], [4.758, 7.742, 8.219], [4.614, 2.61, 11.764], [9.818, 1.485, 9.998], [6.409, 0.697, 10.112], [3.233, 2.055, 12.364], [0.358, 5.767, 5.819], [9.279, 5.008, 9.575], [0.731, 9.779, 9.832], [5.62, 6.753, 7.281], [9.351, 6.058, 8.345], [1.369, 5.557, 9.775], [2.473, 5.181, 12.414], [4.083, 9.208, 5.804], [3.868, 5.153, 10.094], [9.084, 6.576, 12.89], [9.804, 0.37, 7.038], [9.706, 7.411, 9.194], [4.896, 7.964, 5.079], [0.142, 5.61, 7.44], [4.504, 1.344, 7.803], [7.868, 10.389, 12.238], [9.836, 7.168, 14.212], [0.369, 1.413, 7.742], [4.37, 0.25, 5.38], [3.893, 5.362, 11.693], [9.456, 5.36, 5.084], [10.309, 6.186, 11.842], [3.315, 7.041, 8.385], [4.724, 6.165, 16.55], [7.348, 8.929, 12.742], [8.207, 6.273, 7.231], [3.06, 4.377, 6.138], [7.349, 2.369, 6.827], [4.452, 7.776, 19.518], [9.656, 5.32, 23.624], [6.159, 8.127, 23.679], [9.094, 2.091, 16.078], [0.91, 9.278, 23.248], [9.658, 10.57, 23.625], [7.907, 4.028, 23.253], [3.359, 2.572, 17.615], [0.908, 7.808, 21.858], [0.906, 5.284, 21.666], [2.657, 5.321, 23.62], [3.231, 9.331, 19.582], [7.914, 2.059, 17.877], [2.658, 1.445, 22.15], [3.736, 5.129, 17.382], [7.91, 9.277, 23.253], [6.155, 2.878, 23.68], [6.157, 1.441, 22.155], [0.907, 4.028, 23.248], [7.905, 2.557, 21.866], [6.163, 6.747, 20.066], [2.659, 6.694, 22.15], [7.59, 3.109, 19.642], [4.416, 10.534, 21.667], [0.983, 8.463, 15.779], [2.659, 8.131, 23.675], [4.413, 5.285, 21.668], [4.408, 4.028, 23.25], [0.322, 1.475, 12.478], [2.888, 6.442, 19.943], [7.819, 7.78, 19.434], [7.908, 7.807, 21.864], [7.431, 9.944, 16.67], [8.21, 7.451, 17.458], [7.907, 5.281, 21.67], [0.841, 6.146, 19.172], [1.517, 10.404, 15.373], [3.346, 0.502, 18.613], [4.41, 7.809, 21.862], [9.656, 1.442, 22.153], [5.217, 0.587, 17.547], [9.51, 2.042, 20.09], [6.175, 9.075, 19.253], [1.64, 4.193, 19.009], [7.907, 10.532, 21.67], [4.239, 1.708, 15.902], [6.157, 5.318, 23.627], [8.785, 9.576, 19.149], [1.716, 5.189, 14.872], [9.695, 7.031, 20.048], [0.906, 10.534, 21.666], [8.44, 5.48, 17.118], [9.661, 8.13, 23.676], [7.111, 0.233, 18.561], [4.412, 9.278, 23.251], [0.906, 2.557, 21.859], [0.785, 2.324, 19.32], [2.382, 1.882, 15.087], [6.436, 1.447, 20.028], [8.251, 4.838, 18.882], [6.159, 6.692, 22.154], [4.408, 2.559, 21.86], [9.657, 6.693, 22.152], [6.158, 10.568, 23.629], [2.659, 10.571, 23.618], [4.936, 0.177, 14.772], [2.656, 2.88, 23.674], [4.996, 3.281, 15.082], [3.819, 3.956, 19.123], [1.998, 9.532, 13.664], [9.658, 2.88, 23.677], [3.989, 6.93, 15.278], [1.256, 0.494, 18.651], [5.876, 1.802, 12.402], [1.51, 3.337, 13.436], [5.587, 9.182, 15.893], [5.701, 3.819, 19.298], [1.177, 7.844, 18.435], [3.506, 9.129, 11.025], [6.25, 5.671, 16.24], [0.442, 9.299, 19.711], [1.529, 3.99, 16.668], [2.197, 0.127, 11.689], [6.874, 3.795, 14.209], [8.408, 4.037, 15.819], [-0.009, 5.55, 17.38], [4.828, 7.489, 17.564], [8.105, 5.341, 13.183], [1.859, 7.182, 14.335], [10.06, 0.278, 15.694], [7.358, 8.749, 14.354], [9.149, 8.729, 15.791], [0.084, 2.607, 17.502], [5.858, 8.893, 12.156]]}, "notes_on_the_results": {"known_limit": "Where our DFT code holds a lanthanide's 4f shell in the core, it uses pslibrary's PAW files with an added f projector. That projector was set by agreement with VASP, so a repeat in VASP isn't wholly independent. "}, "run_times": ["melt and quench of 2 cells with the learned potential PET-MAD, 64 runs (166 atoms): 2,069 to 6,482 s each on 4 vCPUs (AMD EPYC, Intel Xeon).", "r²SCAN relaxation in our DFT code, 128 runs (166 atoms): 449 to 12,205 s each on 16 vCPUs (AMD EPYC, Intel Xeon).", "HSE06 single point in our DFT code, 3 runs (166 atoms): 586 to 864 s each on 16 vCPUs (AMD EPYC, Intel Xeon)."]}